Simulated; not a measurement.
{"formula": "Cs2HgZn3F12", "space_group": "C2/m", "property": "orbital make-up of the electronic states", "method": {"name": "r²SCAN, with Löwdin's projections of the states", "program": "our DFT code", "known_error": "In our tests on 61 crystals, our DFT code and VASP agreed within 0.05 eV on a centre and 1 point on a share nine times in ten, but another choice of orbitals often changes a share by 10 to 60% of itself, and typically moves a centre by 0.1 eV, or by 0.3 for an early metal's d and 0.7 for a metal's p."}, "notes": ["Our DFT code projects the states on free atoms' orbitals, made orthogonal by Löwdin's method, and our own script averages over energy, so counts and shares are approximate.", "A shell's centre is the mean energy of the middle 80% of its filled states, over all its element's atoms, and its marks are the means around their 10% and 90% points. Its count includes its share of the bonds, so a formally empty shell has one too.", "What a shell has below the lowest energy that is counted, as in the 2s bands of N, O and F, is left out, so its count can be short.", "In our tests against measurement (in arXiv:1505.05245 and arXiv:2007.11150), r²SCAN put the d states of Zn and Cd 1.6 to 3.2 eV too high.", "Energies are from the Fermi level, and states are counted down to −12 eV, or −17 for Cs 5p, Hg 5d and Zn 3d. A shell may have gaps between its marks, so its centre is a mean and needn't be a level. Weight in a distant band can pull a mark far out, and the centre too.", "Densities of states are of both spins, and are converged to about 5%, except beside narrow peaks and in dips. Those at the Fermi level are averaged over about 0.1 eV, so beside a steep edge they take in its tail.", "The empty d shell of Cs isn't projected on, though those of Ca, Sr and Ba are. So the other atoms' figures take in part of that weight, and can read up to about a fifth higher than they would beside one of those three.", "The rest of the states lies in shells that aren't named, such as most elements' outer s, or in no orbital, as between the atoms. Most metals' empty p shells aren't projected on, so their neighbours' counts and shares take in part of that weight.", "These states are calculated without spin–orbit coupling, which would split Cs 5p and Hg 5d.", "The remaining notes are on the crystal's structure and ground state.", "Without a U, r²SCAN can turn an insulating oxide or halide with moments into a metal.", "r²SCAN can give a metal moments that are too large, or that the real one lacks, and can choose the wrong order."], "caution": "The crystal's structure or ground state is in some doubt; see the notes after the results.", "values": {"filled_shells": {"Cs 5p": {"electrons_per_atom": 6.0, "centre_eV": -5.45, "lower_mark_eV": -5.8, "upper_mark_eV": -4.7}, "Hg 5d": {"electrons_per_atom": 9.6, "centre_eV": -5.12, "lower_mark_eV": -6.5, "upper_mark_eV": -1.7}, "Zn 3d": {"electrons_per_atom": 9.8, "centre_eV": -3.79, "lower_mark_eV": -5.3, "upper_mark_eV": -1.3}, "F 2p": {"electrons_per_atom": 5.7, "centre_eV": -2.61, "lower_mark_eV": -5.3, "upper_mark_eV": -1.1}}, "states_at_the_fermi_level_per_eV_per_atom": 0.22, "mean_states_per_eV_per_atom_in_ranges_from_the_fermi_level": {"−1.5 to 0 eV": 0.64, "−0.3 to 0 eV": 0.29, "0 to 0.3 eV": 0.31, "0 to 1.5 eV": 0.074}, "shares_at_the_fermi_level_percent": {"F 2p": 65, "Zn 3d": 26, "Hg 5d": 8, "the rest": 1}, "states_at_the_fermi_level_per_eV_per_atom_of_its_element": {"Hg 5d": 0.33, "Zn 3d": 0.34, "F 2p": 0.21}}, "structure": {"cell": {"a": 12.735, "b": 7.389, "c": 7.521, "beta": 124.08}, "sites": [["Cs", "4i", 0.3958, 0, 0.1643], ["Hg", "2a", 0, 0, 0], ["Zn", "2c", 0, 0, 0.5], ["Zn", "4f", 0.25, 0.25, 0.5], ["F", "4i", 0.0854, 0, 0.8307], ["F", "4i", 0.3015, 0, 0.5123], ["F", "8j", 0.1161, 0.19, 0.5436], ["F", "8j", 0.1262, 0.2315, 0.1822]], "relaxed_in": "r²SCAN", "starting_structure": "a calculated one from the Alexandria database"}, "ground_state": {"method": "r²SCAN", "program": "our DFT code", "energy_above_hull_meV_per_atom": 5, "magnetic_order": "antiferromagnetic", "kind_of_order_is_decided_in_this_method": false}, "notes_on_the_results": {"notes": ["Within 1.5 eV of the Fermi level the density of states, per eV and atom and averaged over about 0.1 eV, is highest (1.14) at −1.45 eV. Within 1.5 eV of the Fermi level it is lowest (0.000) at the upper end of that range.", "The remaining notes are on the crystal's structure and ground state.", "The crystal's relaxation began in space group R-3m with 18 atoms in the primitive cell, and didn't keep that symmetry.", "The magnetic order is undecided, since the lowest states are too close to rank with confidence.", "Against the structure on which the magnetic orders were first compared, the lowest one's relaxation shifts atoms by up to 0.14 Å.", "The ground state's Fermi level lies about 0.4 eV below a gap of about 4.0 eV, with 4 holes between them for every 36 atoms."]}, "run_times": {"this_property": ["Our DFT code, r²SCAN single point with density of states (36 atoms, 108 k-points, 726-point k-mesh for the density of states, spin-polarised): 5.7 min on 16 vCPUs (Intel Xeon)."]}}